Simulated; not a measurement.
{"formula": "VBe2", "space_group": "P6_3/mmc", "property": "plasma frequency and Fermi velocity", "method": {"name": "r²SCAN", "program": "The DFT code and BoltzTraP2 26.3.1", "known_error": "In our tests on 28 metals, its plasma frequencies missed the measured ones by 13% in the median and were mostly too high, most of all in the magnets Fe and FeSn, at 1.7 and 2.6 times the measured."}, "notes": ["BoltzTraP2 interpolated the bands from 238 irreducible k-points. The sums over the Fermi surface are at 300 K, without spin–orbit coupling. The plasma frequency is Drude's, unscreened. All electrons are taken to have one mean free path λ, which isn't calculated. Correlations that make electrons heavier are left out.", "These are the figures of the magnetic order that is given, and can change much with that order."], "caution": "The crystal's structure or ground state is in some doubt; see the notes after the results.", "values": {"plasma_frequency_eV": 2.87, "rms_fermi_velocity_1e5_m_per_s": 2.38, "resistivity_times_mean_free_path_1e-16_ohm_m2": 15.4, "lowest_plasma_frequency_eV": 2.76, "highest_plasma_frequency_eV": 2.92, "resistivity_times_mean_free_path_along_best_axis_1e-16_ohm_m2": 14.3, "resistivity_times_mean_free_path_along_worst_axis_1e-16_ohm_m2": 18.1}, "structure": {"cell": {"a": 4.347, "c": 7.099}, "sites": [["V", "4f", "1/3", "2/3", 0.0654], ["Be", "2a", 0, 0, 0], ["Be", "6h", 0.8297, 0.6594, 0.25]], "relaxed_in": "r²SCAN", "starting_structure": "a calculated one from the Materials Project"}, "ground_state": {"method": "r²SCAN", "program": "dft", "energy_above_hull_meV_per_atom": 0, "magnetic_order": "antiferromagnetic", "kind_of_order_is_decided_in_this_method": false}, "notes_on_the_results": {"notes": ["The plasma frequency is 2.92 eV in the ab plane and 2.76 along c, with a root mean square of 2.87. On their own k-mesh, these sums have 0.54 states per eV and atom at the Fermi level.", "The resistivity times λ is 14.3 × 10⁻¹⁶ Ω m² in the ab plane and 18.1 along c, with a harmonic mean of 15.4.", "The remaining notes are on the crystal's structure and ground state.", "The magnetic order is undecided, since the lowest states are too close to rank with confidence. DFT often gives a metal weak moments that the real one lacks, so this one's may not be real."]}, "run_times": {"this_property": ["r²SCAN single point with band energies, 3 runs (12 atoms, 1,008 k-points, spin-polarised): from 11 s (bands at 94 k-points) to 19 s (bands at 320 k-points) on 16 vCPUs (AMD EPYC), summing to 45 s.", "BoltzTraP2, band interpolation and Boltzmann transport, 2 runs (12 atoms): 5 s (10 bands, 94 irreducible k-points) and 8 s (12 bands, 238 irreducible k-points) on 4 vCPUs (AMD EPYC).", "Together these used 13 vCPU-minutes."]}}